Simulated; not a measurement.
{"formula": "Ag2HgGeTe3Se", "space_group": "Cm", "property": "dielectric response", "method": {"name": "r²SCAN perturbation theory for the field, and r²SCAN+rVV10 finite displacements for the vibrations, at 0 K", "program": "dft", "known_error": "In our tests against measurements, in r²SCAN, electronic permittivities were typically 5% off (81 crystals)."}, "notes": ["The remaining notes are on the crystal's structure and ground state.", "The ground state's two gaps alone don't show whether spin–orbit coupling has inverted the bands.", "r²SCAN+rVV10 puts Cu's and Ag's filled d levels too high, so such a compound's gap is typically 0.6 to 1.1 eV too narrow, and can close.", "With spin–orbit coupling a gap in r²SCAN+rVV10 is usually too narrow, unless the bands are inverted, so it needn't be nearer the real one than the gap without."], "caution": "Some of these results are doubtful; see the notes after them.", "values": {"static_permittivity": null, "electronic_permittivity": null, "ionic_permittivity": null, "refractive_index": null, "principal_refractive_indices": null, "birefringence": null, "reflectance_below_the_gap": null, "electronic_polarisability_Å3_per_formula_unit": null, "static_permittivity_tensor": null, "electronic_permittivity_tensor": null, "born_charges_e": null, "infrared_active_frequencies_cm-1": null, "permittivity_that_each_adds": null, "other_optical_frequencies_cm-1": null, "highest_polar_longitudinal_frequency_cm-1": null}, "structure": {"cell": {"a": 8.814, "b": 8.83, "c": 7.515, "beta": 125.11}, "sites": [["Ag", "4b", 0, 0.2282, 0], ["Hg", "2a", 0.5667, 0, 0.4969], ["Ge", "2a", 0.0344, 0, 0.4705], ["Te", "2a", 0.6693, 0, 0.2061], ["Te", "4b", 0.1261, 0.2315, 0.7309], ["Se", "2a", 0.1574, 0, 0.2616]], "relaxed_in": "r²SCAN+rVV10", "starting_structure": "a calculated one from the Open Quantum Materials Database"}, "ground_state": {"method": "r²SCAN+rVV10", "program": "dft", "energy_above_hull_meV_per_atom": 27, "magnetic_order": "none"}, "notes_on_the_results": {"notes": ["The numbers that follow are only as calculated, and are too unsure to count as results. In r²SCAN+rVV10 the least direct gap is only 0.16 eV, under our limit of 0.3 eV, below which the response to a field may not be converged.", "Electronic permittivity ε∞, with the ions held: 16.82 along b, and from 11.55 to 13.74 in the plane of a and c, with a mean of 14.04. Well below the gap and above the vibrations, the mean gives a refractive index of 3.747, and the birefringence is 0.702. The least direct gap is only 0.16 eV in r²SCAN, whose gaps are usually too narrow, so the electronic permittivity and the figures that follow from it may be too large. In our tests r²SCAN's ε∞ was 7% above measurement in GaAs, but 29% in Cu₂O, whose band edge has d states.", "Born charges in e, as means over directions: Ag +1.17 (principal values +1.01, +1.11 and +1.38), Hg +2.85 (principal values +1.98, +3.06 and +3.51), Ge +2.53 (principal values +2.31, +2.52 and +2.78), Te1 −1.68 (principal values −2.28, −1.66 and −1.11), Te2 −1.79 (principal values −3.03, −1.47 and −0.87), Se −2.45 (principal values −3.73, −1.92 and −1.71).", "Static permittivity, with the ions free and the cell held: 22.0 along b, and from 15.9 to 19.2 in the plane of a and c, with a mean of 19.0. Of the 4.98 that the ions add to the mean permittivity, 1.16 comes from the vibration at 23 cm⁻¹ (kinetic energy 58% Hg, 21% Ag and 19% Te), 0.62 from that at 88 cm⁻¹ (35% Ag, 25% Se, 18% Hg and 13% Te) and 0.48 from that at 96 cm⁻¹ (33% Ag, 30% Hg and 30% Te). The polar vibrations' mean frequency, weighted by what each adds and taken over inverse squares, is 41 cm⁻¹. That leaves out those under 23 cm⁻¹, which together add only 0.05.", "Optical vibrations at Γ, without the longitudinal shift, run from 16 to 259 cm⁻¹, and number 21. The lowest optical vibration's kinetic energy is 41% Ag, 30% Hg and 26% Te, and the highest one's 62% Ge and 34% Se. With the field that a long polar wave brings, the highest frequency in any direction is 267 cm⁻¹.", "The lowest frequency is too near zero to tell whether the crystal would distort, since for such a vibration a real one under 20 cm⁻¹ can't be told from an imaginary one.", "Spin–orbit coupling more than halves the gap in r²SCAN+rVV10, so these values, which leave it out, may be far off.", "The remaining notes are on the crystal's structure and ground state.", "The crystal's relaxation moved far from the starting structure."]}, "run_times": {"this_property": ["r²SCAN+rVV10 finite-difference Γ-point phonons with their ground state (8 atoms, 180 k-points): 4.4 min on 16 vCPUs (AMD EPYC).", "r²SCAN DFPT permittivity and Born charges with their ground state (8 atoms, 180 k-points, 9×9×9 k-mesh for the density and further k-points of its own for the field's response): 3.2 min on 16 vCPUs (AMD EPYC).", "Together these used 2.0 vCPU-hours."]}}